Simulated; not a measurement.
{"material": "amorphous Nd₂O₃ on 4H-SiC", "family": "amorphous insulators on GaN and silicon carbide", "design": {"channel": "4H-SiC", "host": "Nd", "guest": null, "share": 0.5, "nitrogen": 0}, "what": "one periodic stack of amorphous Nd₂O₃ and 4H-SiC(0001), with two interfaces", "formula": "Nd34C120H24O63Si120", "method": "Quenched from the melt with the learned potential PET-MAD, and partly relaxed in r²SCAN (our DFT code) with the channel's inner planes held. The barriers use this stack's line-up, HSE06 edges for the channel, and dielectric-dependent PBE0 edges for the vibrating glass. The channel is two mirrored halves, whose backs are capped with hydrogen and face each other across a gap.", "check_against_measurements": {"summary": "Barriers for holes were compared with 18 photoemission values from three groups, mostly of simple oxides on GaN. A change of insulator within one group's values was 0.63 eV off, against 1.03 eV for predicting no change, but among the metal oxides alone it was hardly better than predicting no change. Barriers for electrons failed the same check (1.6 eV off, no better than no change), and oxynitrides, the interface's own dipole and the other properties are unchecked.", "properties": {"barrier for holes": {"bar": "missed, with an error in a change of 0.63 eV, where 0.5 was allowed and predicting no change gives 1.03", "least_change_taken_as_resolved": "0.65 eV"}}, "failed": {"barrier for electrons": "an error in a change of 1.63 eV, against a bar of 0.50 and 1.60 for predicting no change"}}, "known_limit": "Against 12 measured cases on GaN and SiC, ten of this method's conduction edges were within about 0.8 eV, as often high as low. MgO's was about 3 eV too low, and that of an oxide of Al and Ti 1.5 eV too high. So a change in the barrier for electrons between insulators was no better than predicting none. Where our DFT code holds a lanthanide's 4f shell in the core, it uses pslibrary's PAW files with an added f projector. That projector was set by agreement with VASP, so a repeat in VASP isn't wholly independent.", "caveats": ["The learned potential treated Nd as La. DFT has Nd with its 4f shell in the core, so the edges leave out any 4f levels.", "By our own rule, a cell is partly crystallised if its cations' strongest Bragg peak is over half a perfect crystal's. Glassy ones have 0.15 to 0.4 of it, and some lie between.", "The hybrid's gaps of these glasses can miss those of real films by about 2 eV either way. Silica's is 9.9 eV against a measured 8.9 (Afanas'ev and Stesmans, 2000), and MgO's barriers on GaN are 2.3 eV for holes and 0.1 for electrons, against a measured 1.2 and 2.8 (Supardan and colleagues, 2019)."], "caution": "Some of these results are doubtful; see the notes after them.", "quench_ps": 13.8, "partly_crystallised": false, "strongest_bragg_peak_of_the_cations": 0.403, "barriers_ev": {"electrons": 0.052, "holes": 1.764}, "r2scan_gap_at_one_k_point_ev": 1.754, "largest_force_left_ev_angstrom": 0.152, "structure_from_learned_potential": {"lattice_angstrom": [[9.228, 5.328, 0.0], [-9.228, 5.328, 0.0], [0.0, 0.0, 46.137]], "sites_fractional": [["Si", 0.9969, 0.4965, 0.5937], ["Si", 0.1663, 0.8353, 0.5959], ["Si", 0.9984, 0.9996, 0.5961], ["Si", 0.1689, 0.3363, 0.5942], ["Si", 0.3335, 0.6659, 0.5959], ["Si", 0.3341, 0.1707, 0.5941], ["Si", 0.5092, 0.5039, 0.5939], ["Si", 0.6658, 0.8344, 0.5946], ["Si", 0.4947, 0.0013, 0.5949], ["Si", 0.6656, 0.3326, 0.5893], ["Si", 0.8357, 0.6642, 0.5937], ["Si", 0.8286, 0.1654, 0.5952], ["C", 0.1662, 0.6665, 0.5816], ["C", 0.3304, 0.0011, 0.5805], ["C", 0.165, 0.167, 0.581], ["C", 0.3379, 0.5023, 0.581], ["C", 0.4978, 0.834, 0.5814], ["C", 0.5001, 0.3349, 0.5792], ["C", 0.6711, 0.6705, 0.5801], ["C", 0.8327, 0.0011, 0.5812], ["C", 0.6639, 0.1638, 0.5799], ["C", 0.8338, 0.499, 0.5788], ["C", 0.0007, 0.8343, 0.5811], ["C", 0.9983, 0.331, 0.5806], ["Si", 0.1669, 0.667, 0.5402], ["Si", 0.3323, 0.9997, 0.5398], ["Si", 0.1658, 0.1663, 0.5399], ["Si", 0.3342, 0.5007, 0.5399], ["Si", 0.4992, 0.8332, 0.5401], ["Si", 0.4998, 0.3335, 0.5387], ["Si", 0.6675, 0.6678, 0.5395], ["Si", 0.8335, 0.0003, 0.5401], ["Si", 0.6661, 0.1658, 0.5391], ["Si", 0.8334, 0.4999, 0.5385], ["Si", 0.0004, 0.834, 0.54], ["Si", 0.9996, 0.3325, 0.5397], ["C", 0.1667, 0.5, 0.5259], ["C", 0.3333, 0.8333, 0.5259], ["C", 0.1667, 1.0, 0.5259], ["C", 0.3333, 0.3333, 0.5259], ["C", 0.5, 0.6667, 0.5259], ["C", 0.5, 0.1667, 0.5259], ["C", 0.6667, 0.5, 0.5259], ["C", 0.8333, 0.8333, 0.5259], ["C", 0.6667, 1.0, 0.5259], ["C", 0.8333, 0.3333, 0.5259], ["C", 0.0, 0.6667, 0.5259], ["C", 0.0, 0.1667, 0.5259], ["Si", 0.1667, 0.5, 0.4848], ["Si", 0.3333, 0.8333, 0.4848], ["Si", 0.1667, 1.0, 0.4848], ["Si", 0.3333, 0.3333, 0.4848], ["Si", 0.5, 0.6667, 0.4848], ["Si", 0.5, 0.1667, 0.4848], ["Si", 0.6667, 0.5, 0.4848], ["Si", 0.8333, 0.8333, 0.4848], ["Si", 0.6667, 1.0, 0.4848], ["Si", 0.8333, 0.3333, 0.4848], ["Si", 0.0, 0.6667, 0.4848], ["Si", 0.0, 0.1667, 0.4848], ["C", 0.1667, 0.6667, 0.4712], ["C", 0.3333, 0.0, 0.4712], ["C", 0.1667, 0.1667, 0.4712], ["C", 0.3333, 0.5, 0.4712], ["C", 0.5, 0.8333, 0.4712], ["C", 0.5, 0.3333, 0.4712], ["C", 0.6667, 0.6667, 0.4712], ["C", 0.8333, 0.0, 0.4712], ["C", 0.6667, 0.1667, 0.4712], ["C", 0.8333, 0.5, 0.4712], ["C", 0.0, 0.8333, 0.4712], ["C", 0.0, 0.3333, 0.4712], ["Si", 0.1667, 0.6667, 0.4302], ["Si", 0.3333, 0.0, 0.4302], ["Si", 0.1667, 0.1667, 0.4302], ["Si", 0.3333, 0.5, 0.4302], ["Si", 0.5, 0.8333, 0.4302], ["Si", 0.5, 0.3333, 0.4302], ["Si", 0.6667, 0.6667, 0.4302], ["Si", 0.8333, 0.0, 0.4302], ["Si", 0.6667, 0.1667, 0.4302], ["Si", 0.8333, 0.5, 0.4302], ["Si", 0.0, 0.8333, 0.4302], ["Si", 0.0, 0.3333, 0.4302], ["C", 1.0, 0.5, 0.4167], ["C", 0.1667, 0.8333, 0.4167], ["C", 0.0, 0.0, 0.4167], ["C", 0.1667, 0.3333, 0.4167], ["C", 0.3333, 0.6667, 0.4167], ["C", 0.3333, 0.1667, 0.4167], ["C", 0.5, 0.5, 0.4167], ["C", 0.6667, 0.8333, 0.4167], ["C", 0.5, 1.0, 0.4167], ["C", 0.6667, 0.3333, 0.4167], ["C", 0.8333, 0.6667, 0.4167], ["C", 0.8333, 0.1667, 0.4167], ["Si", 1.0, 0.5, 0.3757], ["Si", 0.1667, 0.8333, 0.3757], ["Si", 0.0, 0.0, 0.3757], ["Si", 0.1667, 0.3333, 0.3757], ["Si", 0.3333, 0.6667, 0.3757], ["Si", 0.3333, 0.1667, 0.3757], ["Si", 0.5, 0.5, 0.3757], ["Si", 0.6667, 0.8333, 0.3757], ["Si", 0.5, 1.0, 0.3757], ["Si", 0.6667, 0.3333, 0.3757], ["Si", 0.8333, 0.6667, 0.3757], ["Si", 0.8333, 0.1667, 0.3757], ["C", 0.1667, 0.6667, 0.362], ["C", 0.3333, 0.0, 0.362], ["C", 0.1667, 0.1667, 0.362], ["C", 0.3333, 0.5, 0.362], ["C", 0.5, 0.8333, 0.362], ["C", 0.5, 0.3333, 0.362], ["C", 0.6667, 0.6667, 0.362], ["C", 0.8333, 0.0, 0.362], ["C", 0.6667, 0.1667, 0.362], ["C", 0.8333, 0.5, 0.362], ["C", 0.0, 0.8333, 0.362], ["C", 0.0, 0.3333, 0.362], ["H", 0.1667, 0.6667, 0.3388], ["H", 0.3333, 0.0, 0.3388], ["H", 0.1667, 0.1667, 0.3388], ["H", 0.3333, 0.5, 0.3388], ["H", 0.5, 0.8333, 0.3388], ["H", 0.5, 0.3333, 0.3388], ["H", 0.6667, 0.6667, 0.3388], ["H", 0.8333, 0.0, 0.3388], ["H", 0.6667, 0.1667, 0.3388], ["H", 0.8333, 0.5, 0.3388], ["H", 0.0, 0.8333, 0.3388], ["H", 0.0, 0.3333, 0.3388], ["Si", 0.9996, 0.5004, 0.0043], ["Si", 0.1593, 0.8299, 0.9999], ["Si", 0.9954, 0.997, 0.9984], ["Si", 0.169, 0.3422, 0.9992], ["Si", 0.3317, 0.6736, 0.0012], ["Si", 0.33, 0.1655, 0.9973], ["Si", 0.5014, 0.5056, 0.9983], ["Si", 0.6634, 0.8367, 0.9994], ["Si", 0.4968, 0.0006, 0.9999], ["Si", 0.6679, 0.3321, 0.9983], ["Si", 0.8342, 0.666, 0.0006], ["Si", 0.8366, 0.1681, 0.0003], ["C", 0.1645, 0.6683, 0.0153], ["C", 0.3289, 0.9996, 0.013], ["C", 0.1644, 0.1687, 0.0116], ["C", 0.3356, 0.5053, 0.0133], ["C", 0.4995, 0.8367, 0.0144], ["C", 0.4994, 0.3344, 0.0115], ["C", 0.667, 0.6695, 0.0129], ["C", 0.8322, 1.0, 0.0136], ["C", 0.667, 0.1671, 0.0132], ["C", 0.8301, 0.498, 0.0144], ["C", 0.9974, 0.8342, 0.0141], ["C", 0.0012, 0.334, 0.0147], ["Si", 0.1662, 0.667, 0.0554], ["Si", 0.3324, 0.0002, 0.054], ["Si", 0.1663, 0.1668, 0.0535], ["Si", 0.3341, 0.5007, 0.0543], ["Si", 0.5003, 0.8342, 0.0547], ["Si", 0.4998, 0.3334, 0.0534], ["Si", 0.6665, 0.6672, 0.0541], ["Si", 0.8331, 0.9996, 0.0543], ["Si", 0.6665, 0.1667, 0.0542], ["Si", 0.8327, 0.4994, 0.055], ["Si", 0.9996, 0.834, 0.0546], ["Si", 0.0004, 0.3333, 0.0552], ["C", 0.1667, 0.5, 0.0681], ["C", 0.3333, 0.8333, 0.0681], ["C", 0.1667, 1.0, 0.0681], ["C", 0.3333, 0.3333, 0.0681], ["C", 0.5, 0.6667, 0.0681], ["C", 0.5, 0.1667, 0.0681], ["C", 0.6667, 0.5, 0.0681], ["C", 0.8333, 0.8333, 0.0681], ["C", 0.6667, 1.0, 0.0681], ["C", 0.8333, 0.3333, 0.0681], ["C", 0.0, 0.6667, 0.0681], ["C", 0.0, 0.1667, 0.0681], ["Si", 0.1667, 0.5, 0.1091], ["Si", 0.3333, 0.8333, 0.1091], ["Si", 0.1667, 1.0, 0.1091], ["Si", 0.3333, 0.3333, 0.1091], ["Si", 0.5, 0.6667, 0.1091], ["Si", 0.5, 0.1667, 0.1091], ["Si", 0.6667, 0.5, 0.1091], ["Si", 0.8333, 0.8333, 0.1091], ["Si", 0.6667, 1.0, 0.1091], ["Si", 0.8333, 0.3333, 0.1091], ["Si", 0.0, 0.6667, 0.1091], ["Si", 0.0, 0.1667, 0.1091], ["C", 0.1667, 0.6667, 0.1228], ["C", 0.3333, 0.0, 0.1228], ["C", 0.1667, 0.1667, 0.1228], ["C", 0.3333, 0.5, 0.1228], ["C", 0.5, 0.8333, 0.1228], ["C", 0.5, 0.3333, 0.1228], ["C", 0.6667, 0.6667, 0.1228], ["C", 0.8333, 0.0, 0.1228], ["C", 0.6667, 0.1667, 0.1228], ["C", 0.8333, 0.5, 0.1228], ["C", 0.0, 0.8333, 0.1228], ["C", 0.0, 0.3333, 0.1228], ["Si", 0.1667, 0.6667, 0.1637], ["Si", 0.3333, 0.0, 0.1637], ["Si", 0.1667, 0.1667, 0.1637], ["Si", 0.3333, 0.5, 0.1637], ["Si", 0.5, 0.8333, 0.1637], ["Si", 0.5, 0.3333, 0.1637], ["Si", 0.6667, 0.6667, 0.1637], ["Si", 0.8333, 0.0, 0.1637], ["Si", 0.6667, 0.1667, 0.1637], ["Si", 0.8333, 0.5, 0.1637], ["Si", 0.0, 0.8333, 0.1637], ["Si", 0.0, 0.3333, 0.1637], ["C", 1.0, 0.5, 0.1772], ["C", 0.1667, 0.8333, 0.1772], ["C", 0.0, 0.0, 0.1772], ["C", 0.1667, 0.3333, 0.1772], ["C", 0.3333, 0.6667, 0.1772], ["C", 0.3333, 0.1667, 0.1772], ["C", 0.5, 0.5, 0.1772], ["C", 0.6667, 0.8333, 0.1772], ["C", 0.5, 1.0, 0.1772], ["C", 0.6667, 0.3333, 0.1772], ["C", 0.8333, 0.6667, 0.1772], ["C", 0.8333, 0.1667, 0.1772], ["Si", 1.0, 0.5, 0.2183], ["Si", 0.1667, 0.8333, 0.2183], ["Si", 0.0, 0.0, 0.2183], ["Si", 0.1667, 0.3333, 0.2183], ["Si", 0.3333, 0.6667, 0.2183], ["Si", 0.3333, 0.1667, 0.2183], ["Si", 0.5, 0.5, 0.2183], ["Si", 0.6667, 0.8333, 0.2183], ["Si", 0.5, 1.0, 0.2183], ["Si", 0.6667, 0.3333, 0.2183], ["Si", 0.8333, 0.6667, 0.2183], ["Si", 0.8333, 0.1667, 0.2183], ["C", 0.1667, 0.6667, 0.232], ["C", 0.3333, 0.0, 0.232], ["C", 0.1667, 0.1667, 0.232], ["C", 0.3333, 0.5, 0.232], ["C", 0.5, 0.8333, 0.232], ["C", 0.5, 0.3333, 0.232], ["C", 0.6667, 0.6667, 0.232], ["C", 0.8333, 0.0, 0.232], ["C", 0.6667, 0.1667, 0.232], ["C", 0.8333, 0.5, 0.232], ["C", 0.0, 0.8333, 0.232], ["C", 0.0, 0.3333, 0.232], ["H", 0.1667, 0.6667, 0.2552], ["H", 0.3333, 0.0, 0.2552], ["H", 0.1667, 0.1667, 0.2552], ["H", 0.3333, 0.5, 0.2552], ["H", 0.5, 0.8333, 0.2552], ["H", 0.5, 0.3333, 0.2552], ["H", 0.6667, 0.6667, 0.2552], ["H", 0.8333, 0.0, 0.2552], ["H", 0.6667, 0.1667, 0.2552], ["H", 0.8333, 0.5, 0.2552], ["H", 0.0, 0.8333, 0.2552], ["H", 0.0, 0.3333, 0.2552], ["Nd", 0.3041, 0.048, 0.6665], ["O", 0.8825, 0.2797, 0.8085], ["O", 0.2379, 0.4639, 0.7666], ["Nd", 0.7384, 0.7487, 0.8], ["O", 0.2213, 0.5287, 0.6983], ["O", 0.4928, 0.0021, 0.9648], ["Nd", 0.5219, 0.1291, 0.7328], ["O", 0.2101, 0.9351, 0.8735], ["Nd", 0.4, 0.7301, 0.7259], ["Nd", 0.931, 0.5055, 0.9374], ["O", 0.8394, 0.6435, 0.6283], ["O", 0.1395, 0.8089, 0.9652], ["O", 0.8549, 0.7797, 0.7524], ["O", 0.0054, 0.1856, 0.7444], ["Nd", 0.7711, 0.7652, 0.9328], ["O", 0.657, 0.8414, 0.964], ["Nd", 0.3569, 0.6728, 0.7998], ["O", 0.5911, 0.8161, 0.7752], ["Nd", 0.9169, 0.2868, 0.8619], ["Nd", 0.6096, 0.834, 0.8689], ["Nd", 0.4693, 0.3216, 0.7987], ["O", 0.5192, 0.1463, 0.8055], ["O", 0.7605, 0.5336, 0.911], ["O", 0.4716, 0.846, 0.9067], ["Nd", 0.7449, 0.3703, 0.6564], ["O", 0.8761, 0.0045, 0.8036], ["O", 0.211, 0.127, 0.7964], ["O", 0.6861, 0.0851, 0.8528], ["Nd", 0.1578, 0.6972, 0.8609], ["Nd", 0.3004, 0.9055, 0.9296], ["O", 0.33, 0.6585, 0.6317], ["O", 0.0021, 0.6088, 0.7522], ["O", 0.9912, 0.9967, 0.6315], ["Nd", 0.7838, 0.7591, 0.6626], ["O", 0.7589, 0.3175, 0.7479], ["O", 0.1713, 0.8394, 0.6314], ["O", 0.2651, 0.0533, 0.7277], ["O", 0.3387, 0.8435, 0.6876], ["Nd", 0.0779, 0.2492, 0.7962], ["O", 0.4961, 0.3533, 0.7472], ["O", 0.4754, 0.3206, 0.8528], ["O", 0.5045, 0.5175, 0.9626], ["O", 0.3229, 0.6934, 0.9668], ["Nd", 0.5885, 0.9473, 0.6671], ["O", 0.5496, 0.1746, 0.6839], ["Nd", 0.0003, 0.1905, 0.6624], ["Nd", 0.3569, 0.5897, 0.9295], ["O", 0.5522, 0.7009, 0.6903], ["O", 0.8132, 0.7872, 0.8518], ["Nd", 0.8038, 0.9574, 0.7358], ["O", 0.5063, 0.1418, 0.9071], ["O", 0.8388, 0.9787, 0.687], ["Nd", 0.3228, 0.4179, 0.8616], ["O", 0.9825, 0.9841, 0.963], ["Nd", 0.2559, 0.2623, 0.7318], ["Nd", 0.1368, 0.8696, 0.7645], ["Nd", 0.0469, 0.1809, 0.9311], ["O", 0.174, 0.3473, 0.6294], ["O", 0.909, 0.299, 0.9115], ["O", 0.6824, 0.3349, 0.9629], ["O", 0.8107, 0.9744, 0.9061], ["O", 0.7139, 0.5145, 0.7991], ["O", 0.3315, 0.8378, 0.7634], ["O", 0.9036, 0.5024, 0.8532], ["O", 0.1526, 0.6394, 0.9094], ["O", 0.2783, 0.3471, 0.909], ["Nd", 0.7076, 0.542, 0.8634], ["O", 0.6057, 0.9739, 0.7212], ["O", 0.3471, 0.1902, 0.6287], ["O", 0.6616, 0.8327, 0.6299], ["O", 0.3291, 0.162, 0.9618], ["O", 0.0582, 0.7737, 0.8134], ["O", 0.5352, 0.5081, 0.6287], ["Nd", 0.9237, 0.5123, 0.8004], ["O", 0.9172, 0.3525, 0.6843], ["O", 0.7734, 0.5541, 0.6881], ["O", 0.505, 0.6009, 0.8269], ["Nd", 0.1458, 0.6443, 0.6623], ["O", 0.8116, 0.1646, 0.6305], ["Nd", 0.7465, 0.5325, 0.7367], ["Nd", 0.0528, 0.9728, 0.8411], ["Nd", 0.3775, 0.4858, 0.6628], ["O", 0.2401, 0.2467, 0.6839], ["O", 0.8559, 0.1772, 0.9655], ["Nd", 0.4567, 0.0816, 0.8582], ["O", 0.9806, 0.4854, 0.6287], ["O", 0.4077, 0.8348, 0.8398], ["O", 0.8411, 0.653, 0.9658], ["O", 0.1698, 0.3655, 0.9642], ["O", 0.548, 0.6137, 0.8941], ["O", 0.0915, 0.2094, 0.851], ["Nd", 0.5034, 0.3369, 0.93], ["Nd", 0.0014, 0.4028, 0.7303], ["O", 0.4905, 0.0128, 0.6298], ["Nd", 0.6758, 0.0749, 0.9298], ["Nd", 0.6738, 0.0605, 0.8011], ["O", 0.1757, 0.5057, 0.8357]]}, "structure_after_r2scan": {"lattice_angstrom": [[9.228, 5.328, 0.0], [-9.228, 5.328, 0.0], [0.0, 0.0, 46.137]], "sites_fractional": [["Si", 0.9958, 0.4929, 0.5945], ["Si", 0.1671, 0.835, 0.5957], ["Si", 0.9995, 0.9964, 0.5951], ["Si", 0.1647, 0.3303, 0.5947], ["Si", 0.3323, 0.6625, 0.5961], ["Si", 0.3334, 0.1686, 0.5944], ["Si", 0.5083, 0.5046, 0.5952], ["Si", 0.6668, 0.8327, 0.5953], ["Si", 0.495, 0.9988, 0.5959], ["Si", 0.6654, 0.3325, 0.5848], ["Si", 0.8364, 0.666, 0.5937], ["Si", 0.8323, 0.163, 0.5954], ["C", 0.165, 0.6643, 0.5823], ["C", 0.3326, 0.0007, 0.5809], ["C", 0.1659, 0.1652, 0.5808], ["C", 0.3356, 0.4984, 0.5818], ["C", 0.4981, 0.8324, 0.5821], ["C", 0.4998, 0.335, 0.5799], ["C", 0.6699, 0.6687, 0.5805], ["C", 0.8327, 0.9987, 0.5811], ["C", 0.6651, 0.1638, 0.5811], ["C", 0.8339, 0.4984, 0.5793], ["C", 0.0018, 0.8324, 0.5805], ["C", 0.998, 0.3296, 0.5807], ["Si", 0.1667, 0.6663, 0.5405], ["Si", 0.3322, 0.9992, 0.54], ["Si", 0.1659, 0.1658, 0.54], ["Si", 0.334, 0.5002, 0.5403], ["Si", 0.4989, 0.8326, 0.5405], ["Si", 0.4991, 0.3339, 0.5385], ["Si", 0.6672, 0.6678, 0.5398], ["Si", 0.8337, 0.9998, 0.5401], ["Si", 0.6664, 0.1653, 0.5388], ["Si", 0.8341, 0.5004, 0.5382], ["Si", 0.0006, 0.8338, 0.5399], ["Si", 1.0, 0.3322, 0.5398], ["C", 0.1667, 0.5, 0.5259], ["C", 0.3333, 0.8333, 0.5259], ["C", 0.1667, 1.0, 0.5259], ["C", 0.3333, 0.3333, 0.5259], ["C", 0.5, 0.6667, 0.5259], ["C", 0.5, 0.1667, 0.5259], ["C", 0.6667, 0.5, 0.5259], ["C", 0.8333, 0.8333, 0.5259], ["C", 0.6667, 1.0, 0.5259], ["C", 0.8333, 0.3333, 0.5259], ["C", 0.0, 0.6667, 0.5259], ["C", 0.0, 0.1667, 0.5259], ["Si", 0.1667, 0.5, 0.4848], ["Si", 0.3333, 0.8333, 0.4848], ["Si", 0.1667, 1.0, 0.4848], ["Si", 0.3333, 0.3333, 0.4848], ["Si", 0.5, 0.6667, 0.4848], ["Si", 0.5, 0.1667, 0.4848], ["Si", 0.6667, 0.5, 0.4848], ["Si", 0.8333, 0.8333, 0.4848], ["Si", 0.6667, 1.0, 0.4848], ["Si", 0.8333, 0.3333, 0.4848], ["Si", 0.0, 0.6667, 0.4848], ["Si", 0.0, 0.1667, 0.4848], ["C", 0.1667, 0.6667, 0.4712], ["C", 0.3333, 0.0, 0.4712], ["C", 0.1667, 0.1667, 0.4712], ["C", 0.3333, 0.5, 0.4712], ["C", 0.5, 0.8333, 0.4712], ["C", 0.5, 0.3333, 0.4712], ["C", 0.6667, 0.6667, 0.4712], ["C", 0.8333, 0.0, 0.4712], ["C", 0.6667, 0.1667, 0.4712], ["C", 0.8333, 0.5, 0.4712], ["C", 0.0, 0.8333, 0.4712], ["C", 0.0, 0.3333, 0.4712], ["Si", 0.1667, 0.6667, 0.4302], ["Si", 0.3333, 0.0, 0.4302], ["Si", 0.1667, 0.1667, 0.4302], ["Si", 0.3333, 0.5, 0.4302], ["Si", 0.5, 0.8333, 0.4302], ["Si", 0.5, 0.3333, 0.4302], ["Si", 0.6667, 0.6667, 0.4302], ["Si", 0.8333, 0.0, 0.4302], ["Si", 0.6667, 0.1667, 0.4302], ["Si", 0.8333, 0.5, 0.4302], ["Si", 0.0, 0.8333, 0.4302], ["Si", 0.0, 0.3333, 0.4302], ["C", 1.0, 0.5, 0.4167], ["C", 0.1667, 0.8333, 0.4167], ["C", 0.0, 0.0, 0.4167], ["C", 0.1667, 0.3333, 0.4167], ["C", 0.3333, 0.6667, 0.4167], ["C", 0.3333, 0.1667, 0.4167], ["C", 0.5, 0.5, 0.4167], ["C", 0.6667, 0.8333, 0.4167], ["C", 0.5, 1.0, 0.4167], ["C", 0.6667, 0.3333, 0.4167], ["C", 0.8333, 0.6667, 0.4167], ["C", 0.8333, 0.1667, 0.4167], ["Si", 1.0, 0.5, 0.3757], ["Si", 0.1667, 0.8333, 0.3757], ["Si", 0.0, 0.0, 0.3757], ["Si", 0.1667, 0.3333, 0.3757], ["Si", 0.3333, 0.6667, 0.3757], ["Si", 0.3333, 0.1667, 0.3757], ["Si", 0.5, 0.5, 0.3757], ["Si", 0.6667, 0.8333, 0.3757], ["Si", 0.5, 1.0, 0.3757], ["Si", 0.6667, 0.3333, 0.3757], ["Si", 0.8333, 0.6667, 0.3757], ["Si", 0.8333, 0.1667, 0.3757], ["C", 0.1667, 0.6667, 0.362], ["C", 0.3333, 0.0, 0.362], ["C", 0.1667, 0.1667, 0.362], ["C", 0.3333, 0.5, 0.362], ["C", 0.5, 0.8333, 0.362], ["C", 0.5, 0.3333, 0.362], ["C", 0.6667, 0.6667, 0.362], ["C", 0.8333, 0.0, 0.362], ["C", 0.6667, 0.1667, 0.362], ["C", 0.8333, 0.5, 0.362], ["C", 0.0, 0.8333, 0.362], ["C", 0.0, 0.3333, 0.362], ["H", 0.1667, 0.6667, 0.3388], ["H", 0.3333, 0.0, 0.3388], ["H", 0.1667, 0.1667, 0.3388], ["H", 0.3333, 0.5, 0.3388], ["H", 0.5, 0.8333, 0.3388], ["H", 0.5, 0.3333, 0.3388], ["H", 0.6667, 0.6667, 0.3388], ["H", 0.8333, 0.0, 0.3388], ["H", 0.6667, 0.1667, 0.3388], ["H", 0.8333, 0.5, 0.3388], ["H", 0.0, 0.8333, 0.3388], ["H", 0.0, 0.3333, 0.3388], ["Si", 0.0014, 0.5003, 0.0093], ["Si", 0.1618, 0.8328, 0.9996], ["Si", 0.9958, 0.996, 0.9985], ["Si", 0.1695, 0.3386, 0.9985], ["Si", 0.3334, 0.6706, 0.9998], ["Si", 0.3308, 0.165, 0.9976], ["Si", 0.5027, 0.5033, 0.997], ["Si", 0.665, 0.8362, 0.9994], ["Si", 0.4966, 0.9979, 0.9996], ["Si", 0.6658, 0.3286, 0.9978], ["Si", 0.838, 0.6663, 0.9994], ["Si", 0.8337, 0.1648, 0.9998], ["C", 0.167, 0.6685, 0.0146], ["C", 0.3308, 0.9996, 0.013], ["C", 0.1648, 0.1675, 0.0117], ["C", 0.3362, 0.5029, 0.0123], ["C", 0.4988, 0.8337, 0.014], ["C", 0.5006, 0.3342, 0.0113], ["C", 0.6687, 0.6676, 0.0119], ["C", 0.8328, 0.9997, 0.0136], ["C", 0.6663, 0.1653, 0.0129], ["C", 0.8312, 0.4965, 0.0135], ["C", 0.9984, 0.833, 0.0139], ["C", 0.001, 0.3325, 0.0139], ["Si", 0.1675, 0.6678, 0.0557], ["Si", 0.3326, 0.0004, 0.0539], ["Si", 0.1666, 0.1667, 0.0534], ["Si", 0.3349, 0.5004, 0.0537], ["Si", 0.5002, 0.8334, 0.0544], ["Si", 0.4997, 0.3331, 0.0532], ["Si", 0.667, 0.6672, 0.0536], ["Si", 0.8327, 0.9994, 0.0542], ["Si", 0.6657, 0.1657, 0.0539], ["Si", 0.832, 0.4992, 0.0554], ["Si", 0.9996, 0.8342, 0.0543], ["Si", 0.0002, 0.3323, 0.0555], ["C", 0.1667, 0.5, 0.0681], ["C", 0.3333, 0.8333, 0.0681], ["C", 0.1667, 1.0, 0.0681], ["C", 0.3333, 0.3333, 0.0681], ["C", 0.5, 0.6667, 0.0681], ["C", 0.5, 0.1667, 0.0681], ["C", 0.6667, 0.5, 0.0681], ["C", 0.8333, 0.8333, 0.0681], ["C", 0.6667, 1.0, 0.0681], ["C", 0.8333, 0.3333, 0.0681], ["C", 0.0, 0.6667, 0.0681], ["C", 0.0, 0.1667, 0.0681], ["Si", 0.1667, 0.5, 0.1091], ["Si", 0.3333, 0.8333, 0.1091], ["Si", 0.1667, 1.0, 0.1091], ["Si", 0.3333, 0.3333, 0.1091], ["Si", 0.5, 0.6667, 0.1091], ["Si", 0.5, 0.1667, 0.1091], ["Si", 0.6667, 0.5, 0.1091], ["Si", 0.8333, 0.8333, 0.1091], ["Si", 0.6667, 1.0, 0.1091], ["Si", 0.8333, 0.3333, 0.1091], ["Si", 0.0, 0.6667, 0.1091], ["Si", 0.0, 0.1667, 0.1091], ["C", 0.1667, 0.6667, 0.1228], ["C", 0.3333, 0.0, 0.1228], ["C", 0.1667, 0.1667, 0.1228], ["C", 0.3333, 0.5, 0.1228], ["C", 0.5, 0.8333, 0.1228], ["C", 0.5, 0.3333, 0.1228], ["C", 0.6667, 0.6667, 0.1228], ["C", 0.8333, 0.0, 0.1228], ["C", 0.6667, 0.1667, 0.1228], ["C", 0.8333, 0.5, 0.1228], ["C", 0.0, 0.8333, 0.1228], ["C", 0.0, 0.3333, 0.1228], ["Si", 0.1667, 0.6667, 0.1637], ["Si", 0.3333, 0.0, 0.1637], ["Si", 0.1667, 0.1667, 0.1637], ["Si", 0.3333, 0.5, 0.1637], ["Si", 0.5, 0.8333, 0.1637], ["Si", 0.5, 0.3333, 0.1637], ["Si", 0.6667, 0.6667, 0.1637], ["Si", 0.8333, 0.0, 0.1637], ["Si", 0.6667, 0.1667, 0.1637], ["Si", 0.8333, 0.5, 0.1637], ["Si", 0.0, 0.8333, 0.1637], ["Si", 0.0, 0.3333, 0.1637], ["C", 1.0, 0.5, 0.1772], ["C", 0.1667, 0.8333, 0.1772], ["C", 0.0, 0.0, 0.1772], ["C", 0.1667, 0.3333, 0.1772], ["C", 0.3333, 0.6667, 0.1772], ["C", 0.3333, 0.1667, 0.1772], ["C", 0.5, 0.5, 0.1772], ["C", 0.6667, 0.8333, 0.1772], ["C", 0.5, 1.0, 0.1772], ["C", 0.6667, 0.3333, 0.1772], ["C", 0.8333, 0.6667, 0.1772], ["C", 0.8333, 0.1667, 0.1772], ["Si", 1.0, 0.5, 0.2183], ["Si", 0.1667, 0.8333, 0.2183], ["Si", 0.0, 0.0, 0.2183], ["Si", 0.1667, 0.3333, 0.2183], ["Si", 0.3333, 0.6667, 0.2183], ["Si", 0.3333, 0.1667, 0.2183], ["Si", 0.5, 0.5, 0.2183], ["Si", 0.6667, 0.8333, 0.2183], ["Si", 0.5, 1.0, 0.2183], ["Si", 0.6667, 0.3333, 0.2183], ["Si", 0.8333, 0.6667, 0.2183], ["Si", 0.8333, 0.1667, 0.2183], ["C", 0.1667, 0.6667, 0.232], ["C", 0.3333, 0.0, 0.232], ["C", 0.1667, 0.1667, 0.232], ["C", 0.3333, 0.5, 0.232], ["C", 0.5, 0.8333, 0.232], ["C", 0.5, 0.3333, 0.232], ["C", 0.6667, 0.6667, 0.232], ["C", 0.8333, 0.0, 0.232], ["C", 0.6667, 0.1667, 0.232], ["C", 0.8333, 0.5, 0.232], ["C", 0.0, 0.8333, 0.232], ["C", 0.0, 0.3333, 0.232], ["H", 0.1667, 0.6667, 0.2552], ["H", 0.3333, 0.0, 0.2552], ["H", 0.1667, 0.1667, 0.2552], ["H", 0.3333, 0.5, 0.2552], ["H", 0.5, 0.8333, 0.2552], ["H", 0.5, 0.3333, 0.2552], ["H", 0.6667, 0.6667, 0.2552], ["H", 0.8333, 0.0, 0.2552], ["H", 0.6667, 0.1667, 0.2552], ["H", 0.8333, 0.5, 0.2552], ["H", 0.0, 0.8333, 0.2552], ["H", 0.0, 0.3333, 0.2552], ["Nd", 0.3166, 0.0419, 0.665], ["O", 0.8778, 0.2505, 0.8084], ["O", 0.2189, 0.4313, 0.765], ["Nd", 0.7288, 0.7143, 0.7982], ["O", 0.1939, 0.5149, 0.6957], ["O", 0.493, 0.9948, 0.9644], ["Nd", 0.525, 0.1051, 0.7323], ["O", 0.2058, 0.9069, 0.8685], ["Nd", 0.3795, 0.7033, 0.7232], ["Nd", 0.9065, 0.4741, 0.9335], ["O", 0.8443, 0.6483, 0.628], ["O", 0.1477, 0.8146, 0.9651], ["O", 0.8333, 0.7419, 0.7515], ["O", 0.0031, 0.1536, 0.744], ["Nd", 0.7388, 0.7295, 0.9342], ["O", 0.6606, 0.8422, 0.9641], ["Nd", 0.3529, 0.6345, 0.7995], ["O", 0.5866, 0.7961, 0.7787], ["Nd", 0.9172, 0.262, 0.8602], ["Nd", 0.6079, 0.8081, 0.8705], ["Nd", 0.4727, 0.2931, 0.7991], ["O", 0.5151, 0.1106, 0.8069], ["O", 0.7439, 0.5046, 0.9093], ["O", 0.478, 0.8105, 0.91], ["Nd", 0.7587, 0.3273, 0.6595], ["O", 0.8811, 0.9718, 0.8013], ["O", 0.2176, 0.1189, 0.7961], ["O", 0.6851, 0.0549, 0.8539], ["Nd", 0.1549, 0.6704, 0.8597], ["Nd", 0.3057, 0.8671, 0.9304], ["O", 0.3252, 0.6496, 0.6321], ["O", 0.989, 0.5735, 0.752], ["O", 0.9976, 0.9907, 0.6301], ["Nd", 0.7392, 0.7022, 0.6631], ["O", 0.7564, 0.2865, 0.7476], ["O", 0.1782, 0.8432, 0.6314], ["O", 0.2655, 0.0185, 0.7298], ["O", 0.3393, 0.833, 0.6863], ["Nd", 0.0712, 0.2203, 0.7952], ["O", 0.4952, 0.325, 0.7478], ["O", 0.4761, 0.2888, 0.8536], ["O", 0.5079, 0.5137, 0.9605], ["O", 0.3203, 0.6813, 0.9651], ["Nd", 0.5826, 0.922, 0.6677], ["O", 0.5492, 0.1548, 0.6845], ["Nd", 0.9913, 0.144, 0.6627], ["Nd", 0.3411, 0.554, 0.9288], ["O", 0.5224, 0.662, 0.6883], ["O", 0.7981, 0.7561, 0.8488], ["Nd", 0.7983, 0.9301, 0.7357], ["O", 0.4953, 0.1051, 0.9076], ["O", 0.8261, 0.9271, 0.6871], ["Nd", 0.3167, 0.3792, 0.86], ["O", 0.9825, 0.9829, 0.9633], ["Nd", 0.2525, 0.2213, 0.7337], ["Nd", 0.1264, 0.8234, 0.7634], ["Nd", 0.0353, 0.1645, 0.9318], ["O", 0.1563, 0.3285, 0.63], ["O", 0.8928, 0.2701, 0.91], ["O", 0.6791, 0.3321, 0.9623], ["O", 0.8014, 0.9402, 0.9068], ["O", 0.7159, 0.486, 0.8], ["O", 0.3059, 0.7753, 0.7644], ["O", 0.9028, 0.4787, 0.8529], ["O", 0.1471, 0.6148, 0.9089], ["O", 0.2643, 0.3177, 0.9083], ["Nd", 0.7004, 0.5134, 0.8609], ["O", 0.5937, 0.9369, 0.7215], ["O", 0.3508, 0.1911, 0.629], ["O", 0.6644, 0.8287, 0.6307], ["O", 0.3313, 0.1652, 0.9623], ["O", 0.0518, 0.7451, 0.8115], ["O", 0.5292, 0.5107, 0.6304], ["Nd", 0.9201, 0.4827, 0.8004], ["O", 0.8863, 0.2661, 0.6877], ["O", 0.7867, 0.5228, 0.688], ["O", 0.487, 0.5325, 0.8209], ["Nd", 0.1472, 0.6479, 0.6598], ["O", 0.8178, 0.1591, 0.6309], ["Nd", 0.7452, 0.4985, 0.7364], ["Nd", 0.0431, 0.9425, 0.8376], ["Nd", 0.3455, 0.456, 0.662], ["O", 0.2316, 0.2235, 0.6853], ["O", 0.8517, 0.175, 0.9647], ["Nd", 0.452, 0.0515, 0.858], ["O", 0.974, 0.4772, 0.6296], ["O", 0.408, 0.7951, 0.8412], ["O", 0.8471, 0.6477, 0.9645], ["O", 0.165, 0.356, 0.9633], ["O", 0.5278, 0.5748, 0.8913], ["O", 0.0829, 0.1787, 0.8494], ["Nd", 0.4919, 0.3061, 0.9286], ["Nd", 0.9993, 0.37, 0.7302], ["O", 0.4964, 0.0116, 0.6311], ["Nd", 0.6714, 0.0454, 0.93], ["Nd", 0.6725, 0.0286, 0.8037], ["O", 0.1708, 0.476, 0.8352]]}, "definitions": "The barrier for holes is the channel's valence edge less the insulator's, and that for electrons is the insulator's conduction edge less the channel's. By our own rule, the glass's valence edge passes over one filled level for every 20 anions, which in oxides usually puts it 0.2 to 0.7 eV under the highest, and with nitrogen can put it further. Its conduction edge passes over up to as many empty levels that are spread over fewer than ten atoms.", "notes_on_the_results": {"caveats": ["Half or more of this design's stacks partly crystallised, so its mean barriers aren't those of a wholly amorphous insulator."]}, "run_times": ["r²SCAN and HSE06 on the channel's crystal in our DFT code (8 atoms): 8 s on 16 vCPUs (Intel Xeon).", "melt, quench and vibrations of the glass with PET-MAD, 6 runs (95 atoms): 1,860 to 2,078 s each on 4 vCPUs (AMD EPYC).", "r²SCAN relaxation of the glass in our DFT code, 6 runs (95 atoms): 143 to 691 s each on 16 vCPUs (AMD EPYC, Intel Xeon).", "levels of the glass in our DFT code, once with HSE06 and twice with dielectric-dependent PBE0, 6 runs (95 atoms): 255 to 420 s each on 16 vCPUs (AMD EPYC, Intel Xeon).", "melt and quench of the insulator on the channel with PET-MAD, 10 runs (265 atoms): 585 to 1,486 s each on 16 vCPUs (AMD EPYC).", "r²SCAN relaxation of the stack in our DFT code, 10 runs (361 atoms): 249 to 399 s each on 16 vCPUs (AMD EPYC, Intel Xeon)."]}